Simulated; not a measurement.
{"formula": "Co2InGa", "space_group": "P4/mmm", "property": "magnetocrystalline anisotropy and orbital moments", "method": {"name": "r²SCAN with spin–orbit coupling, in the projected form, by second variation, summed by tetrahedra", "program": "dft", "known_error": "On 20 ferromagnetic metals in our tests, given their measured structures and orders, it had the measured easy direction for 16 and the anisotropy constant within a factor of two for 10, but another order can reverse its sign. r²SCAN has no unique form for spins that can tilt. On 60 random magnets with small cells, in the DFT code but with smearing, older PAW data and coarser k-meshes, the spin–orbit part in its multicollinear form, which we trust less, differed from the projected form's by a median of 21%, and had the other sign for 6. In the projected form, second variation came within 10% of self-consistent runs for 56 of the 58 of those that had both."}, "notes": ["The anisotropy is for 0 K, and includes the dipolar energy. We haven't tested the orbital moments against measurements.", "The remaining notes are on the crystal's structure and ground state.", "r²SCAN puts the magnetic metals Cr, Fe and Co too low in energy beside many of their compounds, so one that has been made can seem unstable, most of all where that element is among its competing phases.", "r²SCAN can give a metal moments that are too large, or that the real one lacks, and can choose the wrong order."], "caution": "The crystal's structure or ground state is in some doubt; see the notes after the results.", "structure": {"cell": {"a": 2.983, "c": 6.074}, "sites": [["Co", "2g", 0, 0, 0.2788], ["In", "1c", 0.5, 0.5, 0], ["Ga", "1d", 0.5, 0.5, 0.5]], "relaxed_in": "r²SCAN", "starting_structure": "a calculated one from the Alexandria database"}, "values": {"anisotropy_constant_MJ_per_m3": 0.5, "anisotropy_energy_meV_per_magnetic_atom": 0.084, "easy_axis": "a", "hard_axis": "b", "direction_is_clear_of_the_k_point_error": true, "orbital_moments_μB": {"spins along a": {"Co": 0.064}, "spins along c": {"Co": 0.06}}}, "ground_state": {"method": "r²SCAN", "program": "dft", "energy_above_hull_meV_per_atom": 121, "magnetic_order": "antiferromagnetic"}, "notes_on_the_results": {"notes": ["In the calculated order, spins are opposed in all of the Co–Co pairs at 2.69 Å and in half at 2.98 Å. The real crystal's pattern can be another.", "Spin–orbit coupling is added to the collinear state by second variation. In r²SCAN the spin moments within atomic spheres are Co ±1.14 μB.", "The easiest direction is a. Spins along c cost 0.084 meV per magnetic atom more, and along b, the hardest, 0.165. The barrier between the first two is K = 0.50 MJ/m³, to within about 0.02 from the k-points and how they are summed. The order has less symmetry than the crystal, and this is for the domain whose spins are reversed by the shortest step along b and kept by that along a.", "In meV per magnetic atom, the energy along c less that along a is made of +0.084 from spin–orbit coupling in second variation with smearing, −0.005 from removing the smearing and +0.006 from the dipolar fields between the atoms (without a sample's shape). Half the change in each element's spin–orbit energy is Co +0.083, In +0.009, Ga −0.010. That splits what two elements cause together equally between them, and would add up to the first part if second order were exact.", "Orbital moments are means over a site's atoms, projected on orthogonalised (Löwdin) atomic orbitals, in second variation, and positive where parallel to the atom's spin.", "The dipolar part is summed over the spin density of the run without spin–orbit coupling. It leaves out each atom's field on itself, taking an atom to be all the points that lie nearest to it. With touching spheres as the atoms, it would be +0.005 meV per magnetic atom, in place of +0.006.", "In its projected form, r²SCAN sees the spin density only along the direction that is being tested, so a tilt of the spins away from that direction has no exchange field.", "The finest k-mesh has 2,592 points. The directions' energies are summed on it by tetrahedra, which have no smearing but converge more slowly with the k-mesh. The density, the spin and orbital moments and the elements' shares have a Gaussian smearing of 0.1 eV. The PAW data and the cutoff, of 561 eV, are the defaults of the DFT code.", "The remaining notes are on the crystal's structure and ground state.", "In its magnetic order, a distortion strains the crystal by up to 2.0%, which is averaged out in the structure that is given."]}, "run_times": {"this_property": ["r²SCAN single point (8 atoms, 324 k-points, spin-polarised): 11 s on 4 vCPUs (Intel Xeon).", "NumPy and SciPy, dipolar sum over the spin density: 2 s on 4 vCPUs (Intel Xeon).", "r²SCAN single point with force-theorem magnetic anisotropy, continued from the converged state (8 atoms, 324 k-points, 2,592-point k-mesh for the non-self-consistent bands, spin-polarised): 2.2 min on 4 vCPUs (Intel Xeon).", "Together these used 9.7 vCPU-minutes."]}}